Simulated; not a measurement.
{"what": "The least recoil energy that knocks Si off a surface, as in sputtering and in the ion step of plasma atomic layer etching", "surface": "Si(110), with one H on each top Si atom, then modified (added HF: 2 in the cell, or 1.6 per nm²)", "kick": "It's given to the Si atom, and not to the ligands that hang on it, along the outward normal.", "series": "Other records change the material, its ending, the modifier, its coverage, the kicked atoms or the angle.", "method": "Born–Oppenheimer molecular dynamics in plane-wave PAW DFT, with r²SCAN in VASP, a cutoff of 400 eV and no dipole correction. It has a shifted 2×2 mesh, Gaussian smearing of 0.08 eV, whose free energy it follows, and the PAW files F, H and Si.", "search": "The kicked atoms are given one common velocity, and the rest start still, at 0 K. Velocity Verlet moves them on VASP's forces, with no thermostat and a time step that keeps each move under about 0.1 Å. As bonds stretch, the electrons are solved again from spin-polarised starts, and a lower state is taken. A trial near the threshold then goes back to about where that state became the lower. The energy that it still gains is added to the outward motion of the kicked atoms and their ligands. A trial ends once the leading atom has turned back, or has come clear, with whatever it carries, by 2.5 Å more than the covalent radii's sum and at least 4 Å, or by 0.8 Å less once it's over the whole slab and pulled by under 0.2 eV/Å. One that does neither in 1.6 ps or 700 steps, or that nears the slab's next image, counts as not leaving. One that is clear counts as leaving if it has energy to spare. That is its kinetic energy along the normal, less the binding that remains and the numerical drift of the total energy, of which a hot molecule, or one with atoms that weren't kicked, is charged only its rise's share. The binding comes from the slab and the fragment calculated apart, each neutral and as it stands. Kicks are tried until one that takes it off and one that doesn't lie within 6%. That assumes that a stronger kick never does less, which can fail where the atom runs into others or can take them with it. Where that seemed likely, a weaker kick was tried too.", "limits": "This is one site and one direction, and counts only the first flight. What leaves is taken to be neutral, and the electrons stay in their lowest state that was found. Their total spin is free to change, which a real flight may be too quick for, and would then cost more. There are no vibrations, which would spread the threshold, and no spin–orbit coupling, which would lower it for a heavy open-shell atom. It isn't the ion energy at which sputtering begins, since an ion passes on only part of its energy, and that has to be turned outwards.", "check_against_measurements": "Three thresholds in r²SCAN were checked against electron-beam damage. A threshold's largest part is the energy to free an atom, which was checked by 24 elements' cohesive energies, without zero-point or spin–orbit terms. In r²SCAN those are a mean of 0.36 eV (6%) off, and the differences between elements 0.51 eV (25%), of which 94% have the right sign. The three thresholds meet the marks that were set beforehand, but those differences miss theirs, of 20%, so a comparison between elemental solids is rough. Si's own cohesive energy is 4.67 eV, 0.2% over its sublimation enthalpy at 298 K (CODATA, 1989). Its bonds to other elements weren't checked.", "slab": "F₂H₂₆Si₆₀, over 125 Å². The slab was cut from the bulk crystal, with 5 atomic layers and an H-capped back. The lowest layer and its H are held. The modified layer is the lowest, in r²SCAN+rVV10 in our DFT code, of those that learned potentials proposed after 5,118 trial structures. A plasma leaves a layer that is less ordered, and often thicker. Its lattice is r²SCAN+rVV10's, from our DFT code. Its free atoms were relaxed in r²SCAN in VASP, to a largest force of 0.04 eV/Å.", "threshold_in_r²SCAN": {"eV": 5.87, "between_eV": [5.78, 5.967], "found": "as the middle of those two kicks, to within 1.6%", "the_Si_leaves_just_above_it_as": "SiHF₂"}, "the_kicked_atoms": {"about": "In r²SCAN, before the kick. Bonds are judged by distance, up to 1.25 times the covalent radii's sum, but none is counted between a compound's cations, and only one for an H on a non-metal. Bader's charges scatter by about 0.1 e between like atoms, and divide a bond between the host's own atoms unreliably.", "kicked_mass_Da": 28.1, "depth_of_the_Si_under_the_highest_atom_Å": 0.91, "bonds_to_the_rest_Å": {"Si–Si": [2.35], "Si–H": [1.47], "Si–F": [1.6, 1.6]}, "in_the_way": "Going straight, a kicked Si would pass 1.32 Å from F 81. They're 1.60 Å apart at rest, and their covalent radii sum to 1.68. That atom is carried off too.", "Bader_charges_e": {"the_kicked_Si": 2.1, "mean_of_the_atoms_that_hold_it": {"F": -0.84, "H": -0.63, "Si": 0.7}}, "the_slab's_gap_on_these_k_points_eV": 2.13}, "frozen_removal_energy": {"about": "The energy to take the kicked atoms far away with every atom frozen, theirs and the slab's, as single points on the r²SCAN structure. The slab and the free atoms are each neutral, and each the lowest that a few starting spins led to. The other methods start from r²SCAN's electronic states, and only rVV10 has long-range dispersion. Nothing relaxes, so it's more than a desorption energy.", "eV": {"r²SCAN": 15.58, "r²SCAN+rVV10": 15.69, "PBEsol": 15.43, "RPBE": 14.24, "HSE06": 15.79}, "the_methods": "agree that it costs energy", "spread_eV": 1.55, "spread_%_of_r²SCAN's": 9.9, "moments_in_r²SCAN_μB": {"free Si": 2, "the slab that is left": 2.0}}, "trials_in_r²SCAN": [{"kick_eV": 4.622, "outcome": "the Si turned back", "after_fs": 150, "steps_calculated": 150, "highest_rise_of_its_centre_with_any_ligands_still_near_it_Å": 1.3, "drift_of_the_total_energy_%_of_the_kick": 4.9}, {"kick_eV": 5.252, "outcome": "the Si turned back", "after_fs": 151, "steps_calculated": 156, "highest_rise_of_its_centre_with_any_ligands_still_near_it_Å": 1.45, "drift_of_the_total_energy_%_of_the_kick": 4.2}, {"kick_eV": 5.598, "outcome": "the Si turned back", "after_fs": 151, "steps_calculated": 159, "highest_rise_of_its_centre_with_any_ligands_still_near_it_Å": 1.58, "drift_of_the_total_energy_%_of_the_kick": 4.3}, {"kick_eV": 5.78, "outcome": "the Si turned back", "after_fs": 153, "steps_calculated": 167, "highest_rise_of_its_centre_with_any_ligands_still_near_it_Å": 1.76, "gained_by_changes_of_spin_state_eV": 0.04, "drift_of_the_total_energy_%_of_the_kick": 3.6}, {"kick_eV": 5.967, "outcome": "SiHF₂ leaves", "after_fs": 151, "steps_calculated": 165, "highest_rise_of_its_centre_with_any_ligands_still_near_it_Å": 2.29, "binding_that_remains_eV": 0.04, "spare_eV": 0.1, "gained_by_changes_of_spin_state_eV": 0.03, "drift_of_the_total_energy_%_of_the_kick": 3.3}, {"kick_eV": 7.704, "outcome": "SiHF₂ leaves", "after_fs": 82, "steps_calculated": 129, "highest_rise_of_its_centre_with_any_ligands_still_near_it_Å": 2.11, "kinetic_energy_along_the_normal_eV": 2.04, "binding_that_remains_eV": 0.06, "spare_eV": 1.96, "gained_by_changes_of_spin_state_eV": 0.03, "drift_of_the_total_energy_%_of_the_kick": 1.6}, {"kick_eV": 12.84, "outcome": "SiHF₂ leaves", "after_fs": 65, "steps_calculated": 70, "highest_rise_of_its_centre_with_any_ligands_still_near_it_Å": 2.43, "kinetic_energy_along_the_normal_eV": 4.57, "binding_that_remains_eV": 0.03, "spare_eV": 4.53, "gained_by_changes_of_spin_state_eV": 0.07, "drift_of_the_total_energy_%_of_the_kick": 0.4}, {"kick_eV": 17.81, "outcome": "SiHF₂ leaves, and is so stretched that it may come apart", "after_fs": 64, "steps_calculated": 66, "highest_rise_of_its_centre_with_any_ligands_still_near_it_Å": 2.78, "kinetic_energy_along_the_normal_eV": 5.92, "binding_that_remains_eV": 0.59, "spare_eV": 5.31, "gained_by_changes_of_spin_state_eV": 0.03, "drift_of_the_total_energy_%_of_the_kick": 0.3}, {"kick_eV": 22.11, "outcome": "SiH leaves", "after_fs": 89, "steps_calculated": 102, "highest_rise_of_its_centre_with_any_ligands_still_near_it_Å": 7.1, "kinetic_energy_along_the_normal_eV": 5.8, "binding_that_remains_eV": 0.39, "spare_eV": 5.37, "gained_by_changes_of_spin_state_eV": 0.08, "drift_of_the_total_energy_%_of_the_kick": 0.3}], "the_slowest_flight_that_left": {"about": "In r²SCAN, after the kick of 5.967 eV. The rise, the kinetic energy and the pull are along the normal, for the centre of mass of the kicked atoms with any ligands that hung on them, less any that have broken away. Their moment is that within the PAW spheres, which hold only part of it.", "columns": ["fs", "rise_Å", "kinetic_energy_eV", "the_cell's_potential_energy_eV", "pull_back_eV_per_Å", "moment_μB"], "rows": [[19.94, 0.5, 1.85, 2.68, 1.67, 0.0], [44.08, 1.0, 1.23, 3.6, 0.78, 0.32], [73.7, 1.52, 0.86, 4.05, 1.03, 0.29], [113.8, 2.0, 0.28, 4.83, 0.51, 0.32]], "hardest_pull_eV_per_Å": 1.72, "at_a_rise_of_Å": 0.47, "as_SiHF₂_comes_clear": {"angle_from_the_normal_deg": 34, "kinetic_energy_of_its_sideways_motion_eV": 0.08, "kinetic_energy_of_its_rotation_and_vibration_eV": 1.57, "kinetic_energy_of_the_slab_eV": 0.35, "largest_move_of_an_atom_of_the_slab_Å": 0.9}}, "least_energy_of_a_particle_that_could_give_the_kick": {"about": "By the kinematics of one elastic head-on collision, from the r²SCAN threshold. They hold only for one direct hit from behind the atom, as by an electron that has crossed a thin foil, and aren't thresholds for a plasma's ions.", "an_ion_eV": {"He": 13.4, "Ne": 6.04, "Ar": 6.06, "Kr": 7.81, "Xe": 10.1}, "an_electron_keV": 70.3}, "tests_of_the_method": {"The frozen removal energy in r²SCAN on a Γ-centred 3×3 mesh": {"eV": 15.58, "difference_eV": -0.01, "difference_%": 0.0}}, "structure": {"about": "In Å, with atoms counted from 0.", "cell": [[11.531, 0.0, 0.0], [0.0, 10.872, 0.0], [0.0, 0.0, 26.0]], "symbols": ["Si", "Si", "Si", "Si", "Si", "Si", "Si", "Si", "Si", "Si", "Si", "Si", "H", "H", "H", "H", "H", "H", "H", "H", "H", "H", "H", "H", "Si", "Si", "Si", "Si", "Si", "Si", "Si", "Si", "Si", "Si", "Si", "Si", "Si", "Si", "Si", "Si", "Si", "Si", "Si", "Si", "Si", "Si", "Si", "Si", "Si", "Si", "Si", "Si", "Si", "Si", "Si", "Si", "Si", "Si", "Si", "Si", "Si", "H", "H", "H", "H", "H", "H", "H", "Si", "Si", "Si", "Si", "Si", "Si", "Si", "Si", "Si", "Si", "Si", "H", "H", "F", "H", "H", "H", "H", "H", "F"], "positions": [[9.609, 4.077, 3.214], [9.609, 9.513, 3.214], [1.922, 4.077, 3.214], [1.922, 9.513, 3.214], [5.766, 4.077, 3.214], [5.766, 9.513, 3.214], [7.687, 0.0, 3.214], [7.687, 5.436, 3.214], [0.0, 0.0, 3.214], [0.0, 5.436, 3.214], [3.844, 0.0, 3.214], [3.844, 5.436, 3.214], [9.609, 3.203, 2.0], [9.609, 8.639, 2.0], [1.922, 3.203, 2.0], [1.922, 8.639, 2.0], [5.766, 3.203, 2.0], [5.766, 8.639, 2.0], [7.687, 0.874, 2.0], [7.687, 6.31, 2.0], [0.0, 0.874, 2.0], [0.0, 6.31, 2.0], [3.844, 0.874, 2.0], [3.844, 6.31, 2.0], [0.002, 6.791, 5.128], [0.001, 1.361, 5.124], [3.841, 6.79, 5.127], [3.84, 1.364, 5.123], [7.683, 6.793, 5.125], [7.691, 1.369, 5.119], [9.613, 2.721, 5.122], [9.608, 8.146, 5.121], [1.922, 2.723, 5.141], [1.922, 8.152, 5.128], [5.764, 2.721, 5.135], [5.762, 8.153, 5.122], [1.919, 9.512, 7.049], [1.92, 4.071, 7.082], [5.773, 9.541, 7.018], [5.763, 4.075, 7.067], [9.607, 9.5, 7.038], [9.608, 4.074, 7.043], [0.001, 5.432, 7.05], [-0.007, -0.009, 7.032], [3.843, 5.435, 7.053], [3.837, 0.01, 7.044], [7.684, 5.43, 7.042], [7.699, 0.007, 7.03], [3.842, 1.355, 8.978], [3.873, 6.87, 8.911], [7.675, 6.793, 8.952], [0.01, 6.786, 8.972], [1.919, 8.169, 8.981], [1.897, 2.683, 9.002], [5.792, 8.194, 8.924], [5.762, 2.714, 8.992], [9.612, 8.131, 8.954], [5.782, 9.508, 10.862], [9.608, 9.486, 10.861], [1.927, 9.54, 10.894], [3.869, 10.851, 10.874], [4.732, 4.376, 11.599], [2.951, 4.778, 11.139], [3.918, 11.738, 12.073], [-1.918, 8.619, 12.075], [1.919, 8.66, 12.099], [3.969, 6.063, 10.154], [5.768, 8.605, 12.05], [7.681, 1.344, 8.962], [-0.027, 1.338, 8.954], [9.592, 2.716, 8.962], [5.992, 3.847, 11.041], [9.565, 4.101, 10.856], [1.74, 3.949, 10.981], [1.638, 2.932, 13.102], [7.704, 10.84, 10.871], [7.669, 5.45, 10.869], [-0.021, 10.843, 10.858], [-0.057, 5.423, 10.881], [7.74, 0.812, 12.098], [1.972, 1.513, 13.305], [2.637, 3.789, 14.014], [-0.048, 6.281, 12.101], [6.493, 2.832, 12.008], [-1.99, 3.232, 12.065], [7.702, 6.315, 12.083], [-0.087, 11.731, 12.056], [0.179, 3.145, 13.724]], "held_atoms": [0, 1, 2, 3, 4, 5, 6, 7, 8, 9, 10, 11, 12, 13, 14, 15, 16, 17, 18, 19, 20, 21, 22, 23], "kicked_atoms": [74], "direction_of_the_kick": [0, 0, 1], "moves_of_over_0.2_Å_by_the_end_of_the_trial_at_5.967_eV": {"Si 37": [0.01, -0.07, 0.19], "Si 51": [0.04, -0.1, 0.18], "Si 53": [0.03, 0.01, 0.32], "H 61": [0.02, 0.29, -0.33], "H 62": [-0.01, -0.32, 0.84], "H 66": [-0.27, -0.05, 0.04], "Si 73": [-0.03, -0.12, 0.45], "Si 74": [-0.39, 1.01, 2.23], "Si 78": [0.09, -0.02, 0.29], "H 80": [-0.39, 0.97, 1.37], "F 81": [0.08, 0.42, 2.16], "H 82": [0.05, 0.06, 0.23], "H 83": [-0.28, 0.14, 0.09], "F 87": [-0.17, 0.2, 2.57]}}, "run_times": ["r²SCAN relaxation in VASP (88 atoms): 375 s on 32 vCPUs (Intel Xeon).", "single point in VASP (r²SCAN), 9 runs (84 to 88 atoms): 98 to 4,110 s each on 32 vCPUs (AMD EPYC, Intel Xeon).", "single points of a free atom or molecule in VASP, in several spin states (r²SCAN), 6 runs (1 to 4 atoms): 33 to 253 s each on 16 vCPUs (AMD EPYC, Intel Xeon).", "a leg of a r²SCAN trajectory in VASP, 29 runs (88 atoms): 974 to 6,687 s each on 32 vCPUs (AMD EPYC, Intel Xeon).", "single points in VASP (r²SCAN, r²SCAN+rVV10, PBEsol, RPBE), 2 runs (87 to 88 atoms): 208 to 588 s each on 32 vCPUs (AMD EPYC, Intel Xeon).", "single points of a free atom or molecule in VASP, in several spin states (r²SCAN, r²SCAN+rVV10, PBEsol, RPBE) (1 atoms): 51 s on 16 vCPUs (AMD EPYC).", "r²SCAN single point in VASP, with Bader's charges by critic2 (88 atoms): 132 s on 32 vCPUs (AMD EPYC).", "single points in VASP (r²SCAN, HSE06), 2 runs (87 to 88 atoms): 731 to 3,845 s each on 32 vCPUs (AMD EPYC, Intel Xeon).", "single points of a free atom or molecule in VASP, in several spin states (r²SCAN, HSE06) (1 atoms): 46 s on 16 vCPUs (AMD EPYC)."]}